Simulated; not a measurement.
{"formula": "YCu2Ge", "space_group": "Cmcm", "property": "Bader charges", "method": {"name": "r²SCAN, with Bader's analysis of the density", "program": "our DFT code", "known_error": "In our tests on over 100 crystals, our DFT code's and VASP's mean charges of an element differed by 0.01 e in the median, and by about 0.3 e at most, in perchlorates, where our DFT code's match a calculation with all the electrons."}, "notes": ["A Bader charge is not an oxidation state: in a salt it's usually smaller, and in an alloy it also counts how the atoms share the space.", "Our own script averages the atoms' charges, and gives any maximum of the density on a bond between two like atoms of a non-metal or metalloid to those atoms.", "Electrons between the atoms, as in an electride, count as an atom's unless the density has a maximum there."], "structure": {"cell": {"a": 4.114, "b": 10.073, "c": 6.471}, "sites": [["Y", "4c", 0, 0.0819, 0.25], ["Cu", "8f", 0, 0.3761, 0.0606], ["Ge", "4c", 0, 0.792, 0.25]], "relaxed_in": "r²SCAN", "starting_structure": "a calculated one from the Alexandria database"}, "values": {"mean_charges_e": {"Y": 1.69, "Cu": -0.44, "Ge": -0.81}, "mean_basin_volumes_Å3": {"Y": 15.0, "Cu": 16.0, "Ge": 20.1}}, "ground_state": {"method": "r²SCAN", "program": "our DFT code", "energy_above_hull_meV_per_atom": 114, "magnetic_order": "none"}, "run_times": {"this_property": ["Our DFT code, r²SCAN single point with Bader charges (8 atoms, 750 k-points): 46 s on 4 vCPUs (Intel Xeon)."]}}